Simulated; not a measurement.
{"formula": "Cs3RbK2F6", "space_group": "C2/m", "property": "refractive index and optical absorption", "method": {"name": "r²SCAN by independent particles, moved to HSE06's gap, without excitons, local fields, phonons or spin–orbit coupling", "program": "dft", "known_error": "In our tests on 54 crystals with direct gaps over 1.2 eV, it missed the refractive index measured below the gap by 3% on average, while Abbe numbers were about a quarter too high, and absorption near the edge was often only half the measured."}, "notes": ["The onsets rest on HSE06's gap, which is too narrow in such halides, and leave out excitons, which lower a real edge and so take back part of that error. In our tests on five, that gap lay from 1.5 eV under the measured edge of absorption to 0.3 above it.", "The remaining notes are on the crystal's structure and ground state.", "The gap of a halide in r²SCAN is typically 25 to 35% too narrow, by our tests."], "values": {"refractive_index_at_long_wavelengths": 1.48, "electronic_permittivity": 2.19, "refractive_index_at_589_nm": 1.49, "birefringence_at_long_wavelengths": 0.004, "birefringence_at_589_nm": 0.004, "abbe_number": 82, "onset_of_direct_absorption_at_1_per_μm_eV": 7.79, "onset_above_band_gap_eV": 0.2, "onset_of_direct_absorption_at_10_per_μm_eV": 8.49, "direct_absorption_at_589_nm_per_μm": 0, "efficiency_of_an_ideal_solar_cell_0.5_μm_thick_by_direct_absorption_percent": 0.0}, "structure": {"cell": {"a": 6.99, "b": 12.104, "c": 7.032, "beta": 109.35}, "sites": [["Cs", "2a", 0, 0, 0], ["Cs", "4g", 0, 0.3346, 0], ["Rb", "2d", 0, 0.5, 0.5], ["K", "4h", 0, 0.1668, 0.5], ["F", "4i", 0.2306, 0, 0.7222], ["F", "8j", 0.2464, 0.3282, 0.7243]], "relaxed_in": "r²SCAN", "starting_structure": "a calculated one from the Alexandria database"}, "ground_state": {"method": "r²SCAN", "program": "dft", "energy_above_hull_meV_per_atom": 18, "magnetic_order": "none"}, "notes_on_the_results": {"notes": ["Every transition is moved up by 1.18 eV, which makes the least direct gap 7.61 eV, as in HSE06. The band gap in HSE06 is 7.59 eV, and without phonons nothing is absorbed between the two.", "The transition across r²SCAN's least direct gap, at Γ, is weak: its Kane energy 2|p|²/m is 0.12 eV, as a mean over polarisations. The first transition at that point whose mean Kane energy is 1 eV or more lies 0.17 eV higher.", "The polarisations' onsets lie close together: their spread, from where one reaches 1 per μm to where all do, is 0.06 eV.", "Up to 15 eV, the mean ε₂, smoothed by 0.1 eV, has peaks of 1.9 at 10.6 eV and 2.8 at 13.7 eV."]}, "run_times": {"this_property": ["HSE06 single point with band energies (12 atoms, 3×3×3 k-mesh, bands at 7 k-points): 7 s on 16 vCPUs (AMD EPYC).", "r²SCAN single point with independent-particle optics (12 atoms, 63 k-points, 105 bands, k·p interpolation between the k-points): 41 s on 4 vCPUs (AMD EPYC).", "r²SCAN single point with independent-particle optics (12 atoms, 63 k-points, 1 k-point for the optics, 34 empty bands): 13 s on 4 vCPUs (Intel Xeon).", "Together these used 5.5 vCPU-minutes."]}}